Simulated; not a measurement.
{"formula": "Y2CoGeO6", "space_group": "P2_1/c", "property": "orbital make-up of the electronic states", "method": {"name": "r²SCAN+U (U = 2.3 eV on Co), with Löwdin's projections of the states", "program": "our DFT code", "known_error": "In our tests on eleven compounds of Cr to Ni, VASP's U, which acts on other orbitals than our DFT code's, gave the d states 1 to 9 points more of the valence edge, in one made the lowest empty state another band's, and moved the d states' centre up by up to 0.4 eV and the anion's p down by up to 0.6 in the five where those were compared, while another choice of orbitals often changes a share by 10 to 60% of itself."}, "notes": ["Our DFT code projects the states on free atoms' orbitals, made orthogonal by Löwdin's method, and our own script averages over energy, so counts and shares are approximate.", "A shell's centre is the mean energy of the middle 80% of its filled states, over all its element's atoms, and its marks are the means around their 10% and 90% points. Its count includes its share of the bonds, so a formally empty shell has one too.", "What a shell has below the lowest energy that is counted, as in the 2s bands of N, O and F, is left out, so its count can be short.", "Energies are from the valence-band top, and states are counted down to −12 eV, or −17 for Ge 4s. A shell may have gaps between its marks, so its centre is a mean and needn't be a level. Weight in a distant band can pull a mark far out, and the centre too.", "The U lowers the filled states of the shell that it acts on and raises the empty ones, so these figures depend on its size.", "The shares of the highest filled and the lowest empty state are means over any states that are degenerate with them. Those within 0.3 eV can differ, since a flatter band nearby can outweigh that state.", "The rest of the states lies in shells that aren't named, such as most elements' outer s, or in no orbital, as between the atoms. Most metals' empty p shells aren't projected on, so their neighbours' counts and shares take in part of that weight.", "The d shell of Y is wide enough to take in part of the neighbours' states, so its weight in the filled states can be too high.", "The remaining notes are on the crystal's structure and ground state.", "In our tests on oxides, the gap in r²SCAN with a U missed measured ones by 0.5 eV on average, and was about as often too wide as too narrow.", "r²SCAN+U can choose the wrong magnetic order, or give one to a crystal that really has none."], "caution": "The crystal's structure or ground state is in some doubt; see the notes after the results.", "structure": {"cell": {"a": 5.263, "b": 5.591, "c": 9.149, "beta": 124.62}, "sites": [["Y", "4e", 0.2293, 0.0707, 0.7493], ["Co", "2a", 0, 0, 0], ["Ge", "2d", 0.5, 0, 0.5], ["O", "4e", 0.1544, 0.1821, 0.4481], ["O", "4e", 0.2627, 0.7108, 0.4397], ["O", "4e", 0.3731, 0.0396, 0.2621]], "relaxed_in": "r²SCAN+U (U = 2.3 eV on Co)", "starting_structure": "a calculated one from the Alexandria database"}, "values": {"filled_shells": {"Y 4d": {"electrons_per_atom": 1.2, "centre_eV": -3.42, "lower_mark_eV": -5.7, "upper_mark_eV": -1.6}, "Co 3d": {"electrons_per_atom": 7.2, "centre_eV": -2.63, "lower_mark_eV": -5.2, "upper_mark_eV": -0.3}, "Ge 4s": {"electrons_per_atom": 0.6, "centre_eV": -8.02, "lower_mark_eV": -8.3, "upper_mark_eV": -5.4}, "Ge 4p": {"electrons_per_atom": 0.9, "centre_eV": -5.14, "lower_mark_eV": -6.0, "upper_mark_eV": -2.9}, "O 2p": {"electrons_per_atom": 5.0, "centre_eV": -2.91, "lower_mark_eV": -5.7, "upper_mark_eV": -1.1}}, "shares_within_0.3_eV_of_the_valence_band_top_percent": {"Co 3d": 57, "O 2p": 40, "Y 4d": 1, "the rest": 1}, "shares_within_0.3_eV_of_the_conduction_band_bottom_percent": {"Co 3d": 91, "O 2p": 4, "Y 4d": 2, "Ge 4s": 1, "the rest": 1}, "shares_of_the_highest_filled_state_percent": {"Co 3d": 57, "O 2p": 41, "Y 4d": 1, "the rest": 1}, "shares_of_the_lowest_empty_state_percent": {"Co 3d": 91, "O 2p": 3, "Y 4d": 2, "Ge 4s": 1, "Ge 4p": 1, "the rest": 1}}, "ground_state": {"method": "r²SCAN+U", "program": "our DFT code", "energy_above_hull_meV_per_atom": 0, "magnetic_order": "antiferromagnetic"}, "notes_on_the_results": {"notes": ["The remaining notes are on the crystal's structure and ground state.", "The electrons with a U may settle in several states, and this is the lowest that a search found in this cell."]}, "run_times": {"this_property": ["Our DFT code, r²SCAN+U single point with density of states (40 atoms, 4×4×4 k-mesh, 8×8×8 k-mesh for the density of states, spin-polarised): 4.2 min on 16 vCPUs (AMD EPYC)."]}}